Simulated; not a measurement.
{"formula": "V4W5Mo4", "space_group": "C2/m", "property": "plasma frequency and Fermi velocity", "method": {"name": "r²SCAN", "program": "The DFT code and BoltzTraP2 26.3.1", "known_error": "In our tests on 28 metals, its plasma frequencies missed the measured ones by 13% in the median and were mostly too high, most of all in the magnets Fe and FeSn, at 1.7 and 2.6 times the measured."}, "notes": ["The sums over the Fermi surface are at 300 K, without spin–orbit coupling. The plasma frequency is Drude's, unscreened. All electrons are taken to have one mean free path λ, which isn't calculated. Correlations that make electrons heavier are left out."], "caution": "Some of these results are doubtful; see the notes after them.", "values": {"plasma_frequency_eV": 6.13, "rms_fermi_velocity_1e5_m_per_s": 6.84, "resistivity_times_mean_free_path_1e-16_ohm_m2": 9.52, "lowest_plasma_frequency_eV": 5.95, "highest_plasma_frequency_eV": 6.29, "resistivity_times_mean_free_path_along_best_axis_1e-16_ohm_m2": 8.96, "resistivity_times_mean_free_path_along_worst_axis_1e-16_ohm_m2": 10.0}, "structure": {"cell": {"a": 12.818, "b": 4.401, "c": 8.061, "beta": 120.91}, "sites": [["V", "4i", 0.0744, 0, 0.6881], ["V", "4i", 0.3856, 0, 0.4603], ["W", "2a", 0, 0, 0], ["W", "4i", 0.306, 0, 0.7658], ["W", "4i", 0.4615, 0, 0.1591], ["Mo", "4i", 0.1524, 0, 0.3873], ["Mo", "4i", 0.2321, 0, 0.0779]], "relaxed_in": "r²SCAN", "starting_structure": "a calculated one from the Alexandria database"}, "ground_state": {"method": "r²SCAN", "program": "dft", "energy_above_hull_meV_per_atom": 29, "magnetic_order": "none"}, "notes_on_the_results": {"notes": ["The plasma frequency is 6.29 eV at 22° from the normal to the ab plane, 6.15 along b and 5.95 along [10−1], with a root mean square of 6.13. On their own k-mesh, these sums have 0.46 states per eV and atom at the Fermi level.", "The resistivity times λ is 8.96 × 10⁻¹⁶ Ω m² at 24° from the normal to the ab plane, 9.65 along b and 10.0 along [10−1], with a harmonic mean of 9.52.", "A check of the slopes at some points suggests that the interpolation makes the plasma frequency about 4% too low."]}, "run_times": {"this_property": ["r²SCAN single point with band energies, 31 runs (13 atoms, 225 k-points): from 14 s (bands at 119 k-points) to 50 s (bands at 1,020 k-points) on 16 vCPUs (AMD EPYC), summing to 18 min.", "BoltzTraP2, band interpolation and Boltzmann transport, 4 runs (13 atoms): from 9 s (8 bands, 119 irreducible k-points) to 43 s (9 bands, 2,186 irreducible k-points) on 4 vCPUs (AMD EPYC), summing to 79 s.", "BoltzTraP2, band interpolation and Boltzmann transport, 2 runs (13 atoms, 9 bands): 1.8 min (6,351 irreducible k-points) and 11 min (14,288 irreducible k-points) on 32 vCPUs.", "Together these used 12 vCPU-hours."]}}